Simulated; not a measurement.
{"formula": "Sc2Ti2Sn2N", "space_group": "I4/mmm", "property": "a calculation that gave no result", "of": {"calculation": "magnetocrystalline anisotropy", "settings": {"functional": "r2SCAN", "self-consistent": false}}, "method": {"name": "magnetocrystalline anisotropy, for the crystal as relaxed in r²SCAN", "program": "dft"}, "caution": "The crystal's structure or ground state is in some doubt; see the notes after the results.", "structure": {"cell": {"a": 4.178, "c": 14.817}, "sites": [["Sc", "4e", 0, 0, 0.154], ["Ti", "4c", 0, 0.5, 0], ["Sn", "4e", 0, 0, 0.3584], ["N", "2a", 0, 0, 0]], "relaxed_in": "r²SCAN", "starting_structure": "a calculated one from the Alexandria database"}, "ground_state": {"method": "r²SCAN", "program": "dft", "energy_above_hull_meV_per_atom": 0, "magnetic_order": "antiferromagnetic"}, "notes_on_the_results": {"notes": ["The anisotropy is not settled, since the spins' response to spin–orbit coupling could not be solved.", "The remaining notes are on the crystal's structure and ground state.", "Only some starts reach its moments, and DFT often gives such a metal moments that the real one lacks, so this one's may not be real."]}, "run_times": {"this_calculation": ["r²SCAN single point with force-theorem magnetic anisotropy, stopped by an error (14 atoms, 225 k-points, spin-polarised): 68 s on 16 vCPUs (AMD EPYC)."]}}